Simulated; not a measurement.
{"molecule": "Mo(allyl)", "what": "The cross section and rate for the ionisation of (allyl)molybdenum by electrons, with its polarisability, in the gas", "formula": "C3H5Mo", "ligands": {"allyl": "allyl"}, "about": "Each species is calculated as one molecule in vacuum, in its lowest form found. Molecules are chosen to fill series, and some have never been made.", "series": ["The ions of M(allyl), in the gas", "The ions of MoX, in the gas", "The ions of Mo(allyl)ₙ, in the gas", "The ions of Mo(allyl)(CO)ₙ, in the gas"], "method": {"structure": "The lowest form found of the neutral, a quartet, from starts that the learned potential OrbMol-v2 proposed. It was relaxed in ωB97X-D3(BJ), in PySCF.", "cross_section": "The binary-encounter-Bethe (BEB) model of Kim and Rudd (Phys. Rev. A 50, 3954), a formula with no fitted constant, on the binding and kinetic energies of Hartree–Fock orbitals from PySCF 2.15.1. Those are in def2-TZVP. The level with the largest share (95%) of the orbital that ωB97X-D3(BJ)'s ion lacks is moved to ωB97M-V's vertical ionisation energy, as is any that lies above that, and the others keep Hartree–Fock's energies, which are often too deep. The rates depend strongly on those levels, so they're rougher than the peak. It's the total over all the ions that a collision gives, but leaves out excitation followed by autoionisation. Orbitals of like energies are listed together. Atoms beyond Ne have that basis uncontracted, and SBKJC core potentials, after Huo and Kim (Chem. Phys. Lett. 319, 576). Ionisation from those cores is left out.", "on_G₀W₀'s_levels": "The same sum, on ωB97X-D3(BJ)'s orbitals in that basis, with their binding energies from PySCF's G₀W₀ (density-fitted, by analytic continuation), and with no level moved. Each estimates a band of the photoelectron spectrum, without spin–orbit coupling, though beyond about 20 eV a real band often breaks up into satellites. Levels that DFT puts deeper than 40 eV only keep DFT's energies, and are marked so. A level's make-up is Löwdin's, in the free atoms' orbitals. Each spin has levels of its own, which only roughly stand for the ion's multiplets.", "dipole_and_polarisability": "ωB97M-V without its VV10 term, in PySCF, with all electrons in x2c-TZVPPall and diffuse functions. The polarisability is the electronic part alone, from the dipole in small static fields."}, "checks_against_measurements": ["On 1 measured peak cross section of a transition metal's compound, BEB on Hartree–Fock's levels is off by 0.30 Å² (2.0%), but that is too few to judge. BEB on G₀W₀'s levels is off by 9.7%.", "The rates, and the cross sections away from the peak, aren't checked.", "On 23 measured first photoelectron bands of transition metals' compounds (mostly closed shells), G₀W₀ is off by a mean of 0.25 eV (2.6%) and at most 0.7 eV, which passes the limit of 5% that was set beforehand. Their deeper levels aren't checked.", "On 16 measured polarisabilities (of hydrides, halides, three metallocenes and OsO4), ωB97M-V is off by a mean of 0.31 Å³ (3.6%), which passes the limit of 6% that was set beforehand, as do its trends. It had no case like this one, so this counts as unchecked."], "vertical_ionisation_energy_eV": {"ωB97M-V": 6.49, "PBE0-D3(BJ)": 6.53, "r²SCAN-D4": 6.59, "B2GP-PLYP-D3(BJ)": 6.62, "CCSD(T)": 6.6}, "Hartree–Fock_orbitals_[binding_eV,kinetic_eV,electrons]": [[6.1, 34.4, 1, "moved to the ionisation energy"], [8.3, 38.6, 1], [8.8, 38.8, 1], [9.1, 32.9, 1], [9.1, 48.3, 1], [9.4, 51.1, 2], [10.0, 32.2, 1], [11.1, 30.2, 1], [13.1, 32.4, 2], [13.9, 29.0, 2], [14.8, 29.7, 2], [16.6, 27.1, 2], [19.5, 32.0, 1], [20.0, 33.0, 1], [23.8, 37.0, 2], [27.8, 39.6, 2], [45.0, 50.6, 2], [46.2, 48.9, 1], [51.5, 49.0, 3], [77.3, 32.9, 1], [81.9, 32.1, 1], [304.3, 435.9, 6]], "BEB_cross_section_Å²": {"8 eV": 0.269, "10 eV": 1.07, "12 eV": 2.4, "15 eV": 4.39, "20 eV": 7.52, "30 eV": 11.5, "50 eV": 14.2, "70 eV": 14.6, "100 eV": 13.9, "200 eV": 10.8, "500 eV": 6.27, "1000 eV": 3.78}, "its_peak": {"eV": 66, "Å²": 14.6}, "BEB_rate_coefficient_for_Maxwellian_electrons_m³_per_s": {"kT = 2 eV": {"value": 1.3e-15, "with_the_methods'_highest_and_lowest_ionisation_energies": [1.3e-15, 1.3e-15]}, "kT = 3 eV": {"value": 7e-15, "with_the_methods'_highest_and_lowest_ionisation_energies": [6.8e-15, 7e-15]}, "kT = 5 eV": {"value": 3.2e-14, "with_the_methods'_highest_and_lowest_ionisation_energies": [3.2e-14, 3.2e-14]}, "kT = 10 eV": {"value": 1.3e-13, "with_the_methods'_highest_and_lowest_ionisation_energies": [1.3e-13, 1.3e-13]}}, "on_G₀W₀'s_levels": {"G₀W₀_levels_[binding_eV,kinetic_eV,electrons,make-up]": [[6.3, 39.8, 1, "61% Mo 4d, 29% C 2p"], [7.0, 39.2, 1, "67% Mo 4d, 22% Mo 5s"], [7.1, 51.2, 1, "96% Mo 4d"], [7.3, 48.7, 1, "89% Mo 4d"], [7.5, 46.6, 1, "83% Mo 4d"], [8.5, 35.6, 1, "70% C 2p, 26% Mo 4d"], [8.8, 37.4, 1, "62% C 2p, 35% Mo 4d"], [10.1, 30.3, 2, "80% C 2p"], [12.3, 33.1, 2, "65% C 2p, 30% H 1s"], [12.9, 29.5, 2, "59% C 2p, 32% H 1s"], [13.8, 30.3, 2, "68% C 2p, 26% H 1s"], [15.4, 27.6, 2, "62% C 2p, 26% H 1s"], [17.8, 33.2, 2, "33% C 2p, 33% H 1s"], [20.8, 38.0, 2, "48% C 2s, 25% H 1s"], [23.8, 40.4, 2, "64% C 2s"], [41.9, 50.3, 2, "98% Mo 4p", "DFT's"], [42.7, 48.9, 1, "96% Mo 4p", "DFT's"], [44.5, 49.5, 3, "98% Mo 4p", "DFT's"], [69.4, 33.0, 1, "97% Mo 4s", "DFT's"], [71.3, 32.8, 1, "97% Mo 4s", "DFT's"], [278.7, 435.5, 6, "99% C 1s", "DFT's"]], "BEB_cross_section_Å²": {"8 eV": 0.65, "10 eV": 2.11, "12 eV": 3.77, "15 eV": 6.25, "20 eV": 9.85, "30 eV": 14.2, "50 eV": 17.0, "70 eV": 17.2, "100 eV": 16.3, "200 eV": 12.5, "500 eV": 7.16, "1000 eV": 4.3}, "its_peak": {"eV": 62, "Å²": 17.3}, "BEB_rate_coefficient_for_Maxwellian_electrons_m³_per_s": {"kT = 2 eV": 2.3e-15, "kT = 3 eV": 1.1e-14, "kT = 5 eV": 4.5e-14, "kT = 10 eV": 1.6e-13}, "agreement": "Its first level, at 6.33 eV, is 2% below ωB97M-V's vertical ionisation energy. Its peak is 18% above that on Hartree–Fock's levels, and its rate at kT = 3 eV is 55% above theirs."}, "in_ωB97M-V": {"dipole_moment_D": 3.38, "mean_polarisability_Å³": 13.3}, "atoms_in_ωB97X-D3(BJ)_Å": "Mo 0.000 0.000 0.000; C 1.639 -0.839 1.089; C 1.705 0.603 0.995; C 1.747 1.189 -0.328; H 1.482 -1.259 2.080; H 2.296 -1.449 0.468; H 1.583 1.227 1.877; H 2.415 0.768 -1.081; H 1.671 2.273 -0.387", "run_times": ["ωB97X-D3(BJ) relaxations of a neutral species, with its vibrations, and its single points in four functionals and with spin–orbit coupling, and its ions at that structure, its Hartree–Fock orbitals and its dipole in small fields, in PySCF (9 atoms): 1,117 s on 4 vCPUs (AMD EPYC).", "ωB97X-D3(BJ) single points of a neutral and its cation, with the neutral's Hartree–Fock orbitals and G0W0 levels, in PySCF (9 atoms): 65 s on 4 vCPUs (Intel Xeon)."]}